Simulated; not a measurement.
{"material": "amorphous SiO₂/largely crystalline HfO₂ with an oxide layer of 75% Tc and 25% B", "family": "dipole layers between amorphous silica and largely crystalline hafnia", "design": {"dopant": "B", "codopant": "Tc", "share": 75}, "added_cations_1e14_per_cm2": {"B": 1.81, "Tc": 5.44}, "method": "Learned potentials made this structure. NEP89 quenched the two films, and PET-MAD relaxed them, and then, with every mass set to 25 u, melted the middle of the stack at 5000 K, held it at 3200 K for 4.5 ps, cooled it to 1400 K in 9 ps and then to 100 K, and relaxed it. r²SCAN at 500 eV (PAW, Γ point, dipole correction) then relaxed it for up to 12 steps, towards 0.12 eV/Å. Atoms tagged 0 stayed where the potentials put them, and those tagged 2 moved as one body. The undoped stacks' and crystalline oxides' values were calculated beforehand in the DFT code, with the same PAW files. A threshold shift is the vacuum step of a blank, which is the same stack with a layer of HfO₂, less this stack's. In trials with Tc alone, no chain of bonds joined the silica to the hafnia in 8 of 11 cells. The shift of such a cell is that of two separate faces with the oxide between them, and not of a bonded gate stack.", "check_against_measurements": "This method missed its check: for six elements, differences between mean shifts were 0.32 V off, where 0.25 was allowed and predicting no change gives 0.44. That supports a large change's direction, and not its size. The other quantities are unchecked. No measured shift was compared for B. No measured shift was compared for Tc.", "limits": "There is no silicon channel, gate metal or fixed charge, and the layer was put at the interface by hand. The potentials have no explicit long-range electrostatics. PET-MAD's energies favour large dipoles more than r²SCAN's do, so it probably exaggerates differences between layers. The slab's free faces can set its gap. The melt's height is fixed by an assumed volume for each oxide, which the added thickness mostly repeats.", "note": "This is one small glass. Its step scatters from glass to glass by 0.6 to 1.2 V, depending on the layer, so only the mean of many is a prediction. A state's shares are as the DFT code divides it among the atoms, and another division would give other shares.", "zero_of_the_shifts": "The blank only adds HfO₂ to HfO₂, which should shift nothing, yet its vacuum step lies 0.26 ± 0.05 V from that of the stack with no layer, for an unknown cause. So the zero of these shifts is unsure by about that much, and those from the blank were mostly more negative than the measured ones.", "r2SCAN": {"vacuum_step_hafnia_less_silica_eV": -2.077, "slab_gap_eV": 1.98, "highest_filled_state_shares": {"O": 0.94, "Si": 0.0, "Hf": 0.06, "Tc": 0.0, "B": 0.0}, "lowest_empty_state_shares": {"O": 0.51, "Si": 0.0, "Hf": 0.01, "Tc": 0.48, "B": 0.0}, "threshold_shift_V": 0.484, "largest_force_left_eV_per_angstrom": 0.711, "dopants": {"B": {"effective_coordination_number": 2.0, "oxygen_bond_angstrom": 1.26, "share_of_its_oxygens_on_Si": 0.0, "share_of_its_oxygens_on_Hf": 1.0}, "Tc": {"effective_coordination_number": 3.8, "oxygen_bond_angstrom": 1.715, "share_of_its_oxygens_on_Si": 0.0, "share_of_its_oxygens_on_Hf": 0.38}}, "Si_O_Si_bridges": 48, "oxygens_on_one_Si": 0, "O_O_bonds": 0}, "structure_from_the_learned_potentials": {"cell_angstrom": [10.5, 10.5, 32.0], "elements": "O O O Si O O Si O O Si Si Si O O Si Si O Si O Si O Si Si Si O O Si O Si O O O Si Si O O Si O O Si O O Si O O O O O O O O O O Si O Si Si O O Si O O O O O O O O Si O O O O O O O Hf Hf Hf Hf Hf Hf O Hf O Hf O O O O Hf O Hf O O O Hf O O Hf O O O O O O Hf Hf O O O O Hf Hf O O O O O O O O O O Hf O O O O O Hf Hf Hf Hf O Hf O Hf O O O O O Hf O Tc O O O Tc O O O O Tc O B Tc O O O O O O O B O Tc O O O O O O Tc O", "tags": "10010000100000111011110111110010001010000100001011110011000110000111010121122221211111121222112222112211111121212121211121222121221122221212122111111111111111111111111111111111", "positions_angstrom": [[1.149, 9.992, 12.942], [1.394, 6.51, 7.698], [8.62, 4.161, 5.441], [0.589, 6.342, 11.168], [8.257, 10.079, 8.98], [5.277, 7.773, 5.912], [3.845, 8.242, 6.48], [9.301, 0.424, 6.879], [4.978, 8.328, 10.456], [4.896, 7.31, 9.191], [1.675, 0.043, 9.066], [8.517, 4.153, 8.569], [9.757, 8.275, 7.612], [2.667, 0.768, 8.029], [8.406, 10.052, 10.57], [7.018, 2.301, 11.341], [5.656, 2.151, 12.232], [6.628, 7.547, 6.766], [3.885, 4.083, 11.879], [2.528, 10.465, 12.163], [4.032, 2.124, 10.157], [7.656, 7.922, 12.388], [4.367, 3.67, 6.483], [4.73, 8.2, 12.075], [9.941, 9.814, 11.058], [10.067, 5.199, 11.705], [8.47, 5.009, 11.482], [0.691, 7.597, 12.183], [2.022, 5.938, 6.316], [6.277, 7.185, 8.333], [7.636, 8.693, 10.967], [3.202, 4.806, 6.349], [3.911, 0.792, 7.019], [8.727, 9.536, 7.53], [6.524, 2.621, 9.812], [3.847, 7.892, 8.084], [10.432, 9.016, 12.4], [3.892, 2.138, 6.061], [4.679, 3.568, 8.073], [0.535, 7.675, 8.419], [0.061, 2.708, 6.609], [7.912, 3.536, 11.939], [7.195, 4.681, 6.111], [7.486, 8.92, 6.699], [1.434, 8.998, 8.662], [0.747, 5.16, 5.599], [6.358, 6.29, 19.246], [3.81, 9.864, 6.238], [0.027, 6.991, 9.792], [7.832, 0.899, 11.286], [6.138, 8.236, 12.933], [3.062, 1.49, 12.494], [7.202, 4.192, 7.649], [10.064, 4.243, 6.26], [7.753, 6.304, 12.159], [3.612, 5.565, 11.266], [5.148, 2.332, 9.001], [7.341, 6.294, 6.05], [0.371, 0.977, 8.865], [4.12, 2.472, 11.741], [2.216, 10.489, 10.575], [2.702, 7.331, 5.726], [9.688, 4.899, 7.712], [8.979, 2.593, 8.685], [5.714, 4.137, 5.633], [2.03, 5.67, 10.964], [4.057, 6.728, 12.316], [8.224, 4.997, 9.888], [9.943, 1.676, 7.734], [4.412, 5.89, 9.862], [5.21, 1.019, 8.015], [3.727, 9.403, 12.498], [9.967, 0.84, 26.559], [2.562, 2.369, 19.336], [1.199, 0.982, 21.201], [1.217, 3.233, 24.543], [2.97, 4.65, 25.025], [1.217, 1.987, 26.131], [8.223, 7.232, 26.134], [10.024, 5.677, 21.243], [6.469, 4.651, 25.024], [8.207, 3.182, 22.492], [4.633, 1.375, 20.914], [8.382, 8.398, 22.4], [0.483, 8.94, 20.526], [0.894, 3.869, 18.665], [4.352, 6.676, 21.434], [8.229, 8.481, 24.552], [3.104, 0.938, 15.25], [1.219, 5.76, 24.744], [9.97, 9.896, 25.037], [1.221, 8.482, 24.551], [0.934, 2.72, 22.488], [9.927, 7.126, 22.768], [9.973, 8.528, 26.514], [2.969, 8.53, 26.507], [8.218, 1.985, 26.129], [2.967, 3.283, 26.5], [4.772, 4.199, 20.827], [6.292, 5.627, 21.219], [9.968, 3.281, 26.505], [4.718, 0.512, 24.741], [9.967, 9.651, 22.972], [8.207, 9.689, 20.71], [6.515, 9.725, 22.881], [2.43, 5.4, 18.861], [4.826, 8.393, 22.368], [2.94, 5.29, 21.096], [4.72, 5.764, 24.736], [10.17, 5.215, 19.322], [6.466, 3.281, 26.495], [3.072, 4.441, 22.886], [2.967, 9.898, 25.033], [6.489, 0.21, 21.019], [2.974, 6.087, 26.553], [6.328, 4.392, 22.931], [8.221, 0.508, 24.745], [10.034, 4.368, 22.902], [9.652, 1.92, 22.248], [8.753, 7.218, 20.602], [2.968, 0.842, 26.556], [6.711, 0.809, 18.958], [1.216, 0.51, 24.746], [4.716, 3.238, 24.541], [6.468, 9.899, 25.033], [5.239, 9.276, 20.68], [6.47, 6.088, 26.552], [5.882, 9.598, 16.874], [8.224, 3.233, 24.543], [8.221, 5.761, 24.741], [9.48, 8.662, 19.357], [4.763, 2.94, 22.41], [4.717, 1.988, 26.125], [4.722, 7.234, 26.131], [9.969, 6.086, 26.557], [9.97, 4.648, 25.029], [0.676, 4.019, 14.269], [1.22, 7.233, 26.135], [1.651, 2.764, 16.97], [6.471, 8.53, 26.505], [2.962, 9.21, 22.764], [4.72, 8.486, 24.549], [6.466, 0.841, 26.553], [1.038, 8.454, 22.372], [0.334, 1.038, 15.195], [1.699, 1.17, 16.171], [8.004, 7.757, 18.025], [1.488, 6.6, 21.449], [6.642, 1.942, 22.164], [5.873, 0.672, 17.425], [4.299, 1.142, 17.718], [7.068, 4.69, 17.1], [2.399, 6.753, 16.226], [6.656, 7.184, 22.406], [6.346, 3.69, 15.954], [6.589, 4.296, 14.414], [7.205, 6.988, 18.616], [2.074, 6.929, 17.852], [0.519, 7.679, 18.083], [10.04, 2.28, 18.792], [4.693, 3.754, 16.254], [2.956, 10.153, 19.792], [0.411, 4.976, 16.934], [1.595, 10.459, 17.364], [8.991, 8.577, 13.146], [9.738, 1.101, 18.483], [1.224, 3.939, 20.879], [10.058, 4.526, 15.416], [6.621, 1.797, 16.22], [9.25, 5.87, 14.81], [2.925, 1.956, 22.416], [9.351, 10.434, 18.222], [8.911, 3.27, 15.686], [8.116, 4.634, 21.1], [2.813, 1.141, 20.517], [3.235, 7.978, 18.418]]}, "structure_after_r2SCAN": {"cell_angstrom": [10.5, 10.5, 32.0], "elements": "O O O Si O O Si O O Si Si Si O O Si Si O Si O Si O Si Si Si O O Si O Si O O O Si Si O O Si O O Si O O Si O O O O O O O O O O Si O Si Si O O Si O O O O O O O O Si O O O O O O O Hf Hf Hf Hf Hf Hf O Hf O Hf O O O O Hf O Hf O O O Hf O O Hf O O O O O O Hf Hf O O O O Hf Hf O O O O O O O O O O Hf O O O O O Hf Hf Hf Hf O Hf O Hf O O O O O Hf O Tc O O O Tc O O O O Tc O B Tc O O O O O O O B O Tc O O O O O O Tc O", "tags": "10010000100000111011110111110010001010000100001011110011000110000111010121122221211111121222112222112211111121212121211121222121221122221212122111111111111111111111111111111111", "positions_angstrom": [[1.141, 10.001, 12.955], [1.394, 6.51, 7.698], [8.62, 4.161, 5.441], [0.588, 6.346, 11.172], [8.257, 10.079, 8.98], [5.277, 7.773, 5.912], [3.845, 8.242, 6.48], [9.301, 0.424, 6.879], [4.977, 8.328, 10.46], [4.896, 7.31, 9.191], [1.675, 0.043, 9.066], [8.517, 4.153, 8.569], [9.757, 8.275, 7.612], [2.667, 0.768, 8.029], [8.401, 10.039, 10.568], [7.017, 2.289, 11.34], [5.658, 2.141, 12.231], [6.628, 7.547, 6.766], [3.891, 4.076, 11.874], [2.522, 10.464, 12.166], [4.035, 2.115, 10.16], [7.653, 7.913, 12.382], [4.367, 3.67, 6.483], [4.725, 8.194, 12.074], [9.934, 9.808, 11.063], [10.065, 5.204, 11.725], [8.471, 5.001, 11.481], [0.689, 7.604, 12.185], [2.022, 5.938, 6.316], [6.277, 7.185, 8.333], [7.648, 8.665, 10.956], [3.202, 4.806, 6.349], [3.911, 0.792, 7.019], [8.727, 9.536, 7.53], [6.524, 2.621, 9.815], [3.847, 7.892, 8.084], [10.428, 9.021, 12.404], [3.892, 2.138, 6.061], [4.679, 3.568, 8.073], [0.535, 7.675, 8.419], [0.061, 2.708, 6.609], [7.915, 3.528, 11.941], [7.195, 4.681, 6.111], [7.486, 8.92, 6.699], [1.434, 8.998, 8.662], [0.747, 5.16, 5.599], [5.648, 5.82, 19.65], [3.81, 9.864, 6.238], [0.034, 6.986, 9.794], [7.819, 0.878, 11.291], [6.137, 8.234, 12.927], [3.081, 1.476, 12.52], [7.202, 4.192, 7.649], [10.064, 4.243, 6.26], [7.752, 6.288, 12.184], [3.614, 5.56, 11.264], [5.148, 2.332, 9.001], [7.341, 6.294, 6.05], [0.371, 0.977, 8.865], [4.125, 2.464, 11.741], [2.208, 10.49, 10.582], [2.702, 7.331, 5.726], [9.688, 4.899, 7.712], [8.979, 2.593, 8.685], [5.714, 4.137, 5.633], [2.027, 5.665, 10.991], [4.06, 6.72, 12.321], [8.229, 4.999, 9.89], [9.943, 1.676, 7.734], [4.405, 5.894, 9.864], [5.21, 1.019, 8.015], [3.716, 9.392, 12.504], [9.175, 0.299, 26.96], [1.873, 2.119, 19.616], [0.407, 0.679, 21.338], [0.426, 2.692, 24.944], [2.178, 4.11, 25.425], [0.425, 1.447, 26.532], [7.431, 6.692, 26.535], [9.237, 5.199, 21.628], [5.677, 4.111, 25.425], [7.435, 2.686, 22.891], [3.867, 0.983, 21.198], [7.594, 7.922, 22.79], [-0.261, 8.528, 20.953], [0.087, 3.455, 19.072], [3.571, 6.194, 21.86], [7.437, 7.941, 24.953], [2.095, 1.024, 15.492], [0.427, 5.22, 25.145], [9.178, 9.356, 25.438], [0.429, 7.942, 24.952], [0.161, 2.249, 22.848], [9.126, 6.618, 23.158], [9.181, 7.988, 26.914], [2.177, 7.99, 26.908], [7.427, 1.445, 26.53], [2.175, 2.742, 26.9], [3.993, 3.734, 21.23], [5.511, 5.145, 21.62], [9.176, 2.741, 26.905], [3.926, -0.028, 25.141], [9.182, 9.142, 23.374], [7.41, 9.248, 21.124], [5.716, 9.24, 23.274], [1.667, 4.939, 19.324], [4.039, 7.921, 22.761], [2.158, 4.825, 21.486], [3.928, 5.224, 25.137], [9.364, 4.808, 19.652], [5.674, 2.741, 26.896], [2.267, 3.912, 23.269], [2.175, 9.358, 25.434], [5.696, -0.254, 21.405], [2.182, 5.547, 26.953], [5.546, 3.895, 23.326], [7.429, -0.032, 25.146], [9.249, 3.871, 23.299], [8.888, 1.423, 22.673], [8.029, 6.797, 20.98], [2.176, 0.302, 26.956], [6.057, 0.616, 19.441], [0.424, -0.03, 25.147], [3.924, 2.698, 24.942], [5.676, 9.359, 25.434], [4.402, 8.852, 21.087], [5.678, 5.548, 26.952], [5.663, 9.758, 17.036], [7.432, 2.692, 24.944], [7.429, 5.221, 25.141], [8.737, 8.282, 19.781], [3.97, 2.457, 22.791], [3.925, 1.447, 26.526], [3.93, 6.694, 26.532], [9.177, 5.546, 26.958], [9.178, 4.107, 25.43], [0.35, 3.525, 14.731], [0.428, 6.693, 26.536], [0.22, 2.176, 17.373], [5.679, 7.99, 26.905], [2.172, 8.713, 23.183], [3.928, 7.946, 24.949], [5.674, 0.301, 26.954], [0.26, 7.952, 22.776], [-0.614, 0.448, 15.273], [0.654, 0.742, 16.345], [7.121, 7.54, 18.527], [0.71, 6.131, 21.856], [5.852, 1.451, 22.574], [5.511, 0.732, 17.778], [3.905, 1.155, 17.796], [6.721, 5.161, 17.035], [1.891, 6.606, 16.815], [5.877, 6.706, 22.784], [6.178, 3.827, 16.157], [6.304, 4.134, 14.514], [6.417, 6.639, 19.057], [1.322, 6.536, 18.376], [-0.257, 7.27, 18.503], [9.097, 2.016, 19.554], [4.537, 3.727, 16.474], [2.186, 9.872, 19.912], [0.06, 4.746, 17.32], [0.864, 9.876, 17.335], [8.986, 8.568, 13.144], [8.946, 0.824, 19.184], [0.396, 3.528, 21.269], [9.787, 4.318, 15.76], [6.44, 1.98, 16.91], [9.314, 5.74, 15.016], [2.133, 1.44, 22.712], [8.74, 10.152, 18.787], [8.386, 3.317, 16.017], [7.344, 4.165, 21.511], [2.06, 0.8, 20.738], [2.376, 7.464, 19.267]]}, "run_times": ["melt and quench of 2 cells with the learned potential PET-MAD, 64 runs (176 atoms): 3,810 to 7,221 s each on 4 vCPUs (AMD EPYC).", "r²SCAN relaxation, 127 runs (176 atoms): 197 to 989 s each on 16 vCPUs (AMD EPYC, Intel Xeon).", "HSE06 single point, 3 runs (176 atoms): 1,290 to 1,454 s each on 16 vCPUs (AMD EPYC, Intel Xeon)."]}